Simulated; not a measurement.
{"formula": "Mg2Ag2Ga", "space_group": "Cmc2_1", "property": "electric field gradients and quadrupole couplings", "method": {"name": "r²SCAN", "program": "dft", "known_error": "In our tests on 74 crystals, 83 quadrupole couplings of various elements lay typically 10% from the measured ones, and within 25% four times in five, though small ones can be far off."}, "notes": ["The gradients are for atoms at rest. Vzz is the tensor's principal value of largest size. A coupling is the size of eQVzz/h, for the isotope's tabulated quadrupole moment Q (Stone, IAEA, INDC(NDS)-0833, 2021). A site's number counts its element's sites in the structure's order."], "caution": "Some of these results are doubtful; see the notes after them.", "values": {"sites": {"Mg1": {"Vzz_1e21_V_per_m2": -0.27, "asymmetry": 0.3, "isotope": "25Mg", "quadrupole_coupling_size_MHz": 1.3, "highest_NQR_line_MHz": 0.384}, "Mg2": {"Vzz_1e21_V_per_m2": 0.09, "asymmetry": 0.01, "isotope": "25Mg", "quadrupole_coupling_size_MHz": 0.454, "highest_NQR_line_MHz": 0.136}, "Ag1": {"Vzz_1e21_V_per_m2": 6.35, "asymmetry": 0.63}, "Ag2": {"Vzz_1e21_V_per_m2": 4.61, "asymmetry": 0.35}, "Ga": {"Vzz_1e21_V_per_m2": 6.39, "asymmetry": 0.13, "Vzz_axis": "at 83° to its shortest bond (to Ag)", "isotope": "69Ga", "quadrupole_coupling_size_MHz": 26.4, "highest_NQR_line_MHz": 13.2}}}, "structure": {"cell": {"a": 4.344, "b": 14.82, "c": 5.657}, "sites": [["Mg", "4a", 0, 0.017, 0], ["Mg", "4a", 0, 0.218, 0.0337], ["Ag", "4a", 0, 0.1649, 0.5435], ["Ag", "4a", 0, 0.3919, 0.7486], ["Ga", "4a", 0, 0.3967, 0.267]], "relaxed_in": "r²SCAN", "starting_structure": "a calculated one from the Alexandria database"}, "ground_state": {"method": "r²SCAN", "program": "dft", "energy_above_hull_meV_per_atom": 70, "magnetic_order": "none"}, "notes_on_the_results": {"notes": ["Among the atoms of Ga, Vzz lies along 2 different directions.", "By Löwdin's projections, Ga's p orbital along the axis of Vzz holds 1.03 electrons, and the two across it 1.14 each on average. These counts move charge from anions to cations, so they compare only between sites with like neighbours, and to about 0.03 electron. In our tests an imbalance of under 0.2 electron followed the gradient poorly.", "At Mg1, Mg2, Ag1 and Ag2, a coarser mesh of k-points may change the gradient by up to a quarter, or by 0.04 × 10²¹ V/m² where it is small."]}, "run_times": {"this_property": ["r²SCAN single point with electric field gradients, 2 runs (10 atoms): 12 s (1,050 k-points) and 23 s (2,352 k-points) on 16 vCPUs (AMD EPYC).", "r²SCAN single point (10 atoms, 480 k-points): 37 s on 4 vCPUs (AMD EPYC).", "Together these used 12 vCPU-minutes."]}}